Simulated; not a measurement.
{"formula": "YAuO2", "space_group": "R-3m", "property": "relaxed structure and formation energy", "method": {"name": "r²SCAN", "program": "dft", "known_error": "On oxides and halides in our tests, it missed measured formation enthalpies by 0.07 eV per atom and volumes by 1% on average. Its competing phases and elements may have used any of our builds. Put on one zero, their energies agreed within 0.13 meV per atom in nine of ten, but about one magnetic run in fifty ended in another state."}, "notes": ["A learned potential took the relaxation's first steps, and DFT finished it. No distortion of lower symmetry was looked for, except any that an order of spins or orbitals brings, so the crystal may be unstable against one.", "The values with spin–orbit coupling rest on a further run, with no atom moved. All the others leave it out.", "The hull is built from a list of measured and predicted phases of these elements, in the same method. Most of those were relaxed by a learned potential and then loosely by DFT, which in a few left the potential's cell as it was.", "In our tests the cohesive energies of 22 transition metals missed by 0.4 eV per atom on average, and a compound carries its elements' errors in proportion.", "The formation energy is relative to hcp Y (ferromagnetic in r²SCAN, unlike the real metal; the moments lower that metal by about 40 meV per Y atom), fcc Au and O₂ molecules.", "In our tests on compounds of Rh, Ir, Pd, Pt or Au with oxygen or a halogen, the gap in r²SCAN was typically 30 to 50% narrower than HSE06's, which may itself be too wide.", "With spin–orbit coupling a gap in r²SCAN is usually too narrow, so it needn't be nearer the real one than the gap without."], "values": {"formation_energy_eV_per_atom": -2.443, "energy_above_hull_meV_per_atom": 60, "cohesive_energy_eV_per_atom": 5.75, "band_gap_eV": 3.02, "gap_is_direct": true, "least_direct_gap_eV": 3.02, "density_g_per_cm3": 8.0, "volume_Å3_per_atom": 16.5, "magnetic_order": "none", "formation_energy_with_spin_orbit_eV_per_atom": -2.435, "band_gap_with_spin_orbit_eV": 2.72, "least_direct_gap_with_spin_orbit_eV": 2.72, "dimensions_of_bonding": 3, "is_polar": false, "nearest_neighbours_Å": {"Au–O": 2.02, "Y–O": 2.28}, "neighbours": {"Y": "6 O at 2.28 Å [YO₆ octahedron, angles 78 to 102°]", "Au": "2 O at 2.02 Å (180° apart)", "O": "1 Au at 2.02 Å and 3 Y at 2.28 Å"}, "shortest_distances_of_other_pairs_Å": {"Y–Y": 3.56, "Au–Au": 3.56, "Y–Au": 3.65}, "lowest_mixture_of_other_formulas": [{"formula": "Y3AuO6", "space_group": "P-1", "share_of_atoms": 0.833, "formation_energy_eV_per_atom": -3.003, "structure_is_by_analogy": true}, {"formula": "Au", "share_of_atoms": 0.167}], "energy_above_that_mixture_meV_per_atom": 60}, "structure": {"cell": {"a": 3.556, "c": 18.08}, "sites": [["Y", "3a", 0, 0, 0], ["Au", "3b", 0, 0, 0.5], ["O", "6c", 0, 0, 0.3883]], "relaxed_in": "r²SCAN", "before_relaxation": {"source": "a calculated one from the Alexandria database", "space_group": "R-3m", "cell": {"a": 3.592, "c": 18.306}, "sites": [["Y", "3a", 0, 0, 0], ["Au", "3b", 0, 0, 0.5], ["O", "6c", 0, 0, 0.3881]]}}, "notes_on_the_results": {"notes": ["Through its 6 O, Y shares edges with 6 Y. That count leaves out Au.", "Another structure of this formula, one from the Materials Project in space group P6_3/mmc, lies 1 meV per atom below the crystal, which counts as a tie, and has nearly the same volume.", "The relaxed crystal is itself among the listed phases, one built by analogy.", "No moments survive from a start with parallel spins.", "The band gap is direct, at the zone-boundary point k = (0.5, 0, 0.5). Here k is in the reciprocal axes of the conventional cell."]}, "run_times": {"relaxation_and_ground_state": ["The learned potential PET-MAD, first guess at the structure, which DFT may not use (4 atoms): 14 s on 4 vCPUs (AMD EPYC).", "r²SCAN single point, 3 runs (4 atoms): from 4 s (108 k-points) to 8 s (196 k-points, spin-polarised) on 4 vCPUs (AMD EPYC), summing to 17 s.", "r²SCAN relaxation (4 atoms, 196 k-points, 5 steps): 8 s on 4 vCPUs (AMD EPYC).", "r²SCAN single point with band energies, 2 runs (4 atoms, 196 k-points): 5 s (bands at 13 k-points) and 9 s (bands at 99 k-points) on 4 vCPUs (AMD EPYC).", "r²SCAN+SOC single point with band energies, 2 runs (4 atoms, 108 k-points): 5 s (bands at 8 k-points) and 7 s (with a search for the band edges over many further k-points) on 4 vCPUs (AMD EPYC).", "Together these used 4.3 vCPU-minutes."]}}